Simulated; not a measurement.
{"formula": "Ir2Si", "space_group": "Pnma", "property": "electric field gradients and quadrupole couplings", "method": {"name": "r²SCAN", "program": "dft", "known_error": "These runs use's own PAW data, which differ from the ground state's."}, "notes": ["The gradients are for atoms at rest. Vzz is the tensor's principal value of largest size. A coupling is the size of eQVzz/h, for the isotope's tabulated quadrupole moment Q (Stone, IAEA, INDC(NDS)-0833, 2021). A site's number counts its element's sites in the structure's order.", "Spin–orbit coupling is left out, which can move the gradients at and beside Ir. In our tests it moved some heavy elements' by next to nothing, and Bi's in Bi₂Se₃ by over half.", "The remaining notes are on the crystal's structure and ground state.", "A real form can lie above another if it is made at high pressure or temperature. DFT can also misrank two forms, as r²SCAN puts rutile above anatase, and hcp Co above bcc."], "caution": "Some of these results are doubtful; see the notes after them.", "values": {"sites": {"Ir1": {"Vzz_1e21_V_per_m2": -6.81, "asymmetry": 0.66, "Vzz_axis": "at 74° to its shortest bond (to Si)", "isotope": "191Ir", "quadrupole_coupling_size_MHz": 134, "highest_NQR_line_MHz": 71.9}, "Ir2": {"Vzz_1e21_V_per_m2": -6.26, "asymmetry": 0.26, "Vzz_axis": "along b", "isotope": "191Ir", "quadrupole_coupling_size_MHz": 123, "highest_NQR_line_MHz": 62.4}, "Si": {"Vzz_1e21_V_per_m2": 1.99, "asymmetry": 0.42}}}, "structure": {"cell": {"a": 5.281, "b": 3.985, "c": 7.669}, "sites": [["Ir", "4c", 0.0232, 0.25, 0.2], ["Ir", "4c", 0.1603, 0.25, 0.574], ["Si", "4c", 0.2064, 0.25, 0.8989]], "relaxed_in": "r²SCAN", "starting_structure": "a calculated one from the Materials Project"}, "ground_state": {"method": "r²SCAN", "program": "dft", "energy_above_hull_meV_per_atom": 75, "magnetic_order": "none"}, "notes_on_the_results": {"notes": ["By Löwdin's projections in the DFT code, Ir1's d orbitals hold 8.04 electrons, and dxy + dx²−y² − (dxz + dyz)/2 − dz² is +0.07, with z along the axis of Vzz; Ir2's d orbitals hold 8.07 electrons, and dxy + dx²−y² − (dxz + dyz)/2 − dz² is 0.00, with z along the axis of Vzz. These counts move charge from anions to cations, so they compare only between sites with like neighbours, and to about 0.03 electron. A positive imbalance makes Vzz more positive, but uneven p orbitals, which aren't counted, often outweigh it.", "The gradient at Ir1 and Ir2 is less sure than the known error says.", "At Si, a coarser mesh of k-points may change the gradient by up to a quarter, or by 0.04 × 10²¹ V/m² where it is small.", "The remaining notes are on the crystal's structure and ground state.", "Another structure of this formula, one from Alexandria in space group Fm-3m, lies 43 meV per atom below the crystal."]}, "run_times": {"this_property": ["r²SCAN single point with electric field gradients (12 atoms, 1,188 k-points): 56 s on 4 vCPUs (Intel Xeon).", "r²SCAN single point with electric field gradients on a coarser k-mesh as a check (12 atoms, 560 k-points): 46 s on 4 vCPUs (Intel Xeon).", "r²SCAN single point (12 atoms, 560 k-points): 43 s on 4 vCPUs (Intel Xeon).", "Together these used 9.7 vCPU-minutes."]}}